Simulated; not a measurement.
{"formula": "PbBiO2Cl", "space_group": "Cmcm", "property": "an insulator's quasiparticle gap, as photoemission measures it", "method": {"name": "a repeat of G₀W₀, starting from the crystal as relaxed in r²SCAN", "program": "VASP 6.6.1", "settings": {"start": "r²SCAN"}, "as_run": ["G₀W₀ was repeated only on a coarser k-mesh and with the smaller bases, with no estimate of the repeat's own error. The corrections for finer meshes and for the largest basis are our DFT code's in both results, and are unchecked."], "by_quantity": ["band gap, least direct gap: G₀W₀ from r²SCAN"], "the_first_calculation_in_general": "One step of many-body perturbation theory corrects a starting functional's band edges for screened exchange and correlation. Excitons, phonons and spin–orbit coupling, which usually lower absorption edges, are left out. Started from r²SCAN it averaged 0.1 eV above 24 simple solids' measured gaps, and started from HSE06 0.3, scattering by 0.2. From r²SCAN, shallow filled d levels left gaps too narrow, by 1.4 eV in CuCl and 0.5 in ZnO, probably partly because our basis is incomplete. Our DFT code calculates the quasiparticle levels. Our own scripts extrapolate them in plane waves and k-points, interpolate the corrections onto the crystal's denser bands, and for heavy atoms may estimate spin–orbit coupling from its effect in r²SCAN."}, "caution": "Some of these results are doubtful; see the notes after them.", "structure": {"cell": {"a": 5.649, "b": 12.501, "c": 5.592}, "sites": [["Pb", "4c", 0, 0.1064, 0.25], ["Bi", "4c", 0, 0.4118, 0.25], ["O", "8e", 0.2634, 0, 0], ["Cl", "4c", 0, 0.7549, 0.25]], "relaxed_in": "r²SCAN", "starting_structure": "a measured one from the Crystallography Open Database"}, "values": {"band_gap_by_G₀W₀_from_r²SCAN_in_eV": 3.51, "least_direct_gap_by_G₀W₀_from_r²SCAN_in_eV": 3.52, "excess_of_the_least_direct_gap_over_the_band_gap_by_G₀W₀_from_r²SCAN_in_eV": 0.02}, "notes_on_the_results": {"notes": ["VASP repeated G₀W₀ from r²SCAN on the ground state's structure, with its own PAW files, on 4 k-points. A band edge lies off that mesh, so the two codes are taken to differ there as they do on it. VASP also repeated the runs that extrapolate the basis, up to a cutoff of 165 eV in the screening, on a coarse mesh. The corrections for finer meshes and higher cutoffs are our DFT code's.", "Band gap by G₀W₀: 3.51 eV with VASP's runs in place of those of our DFT code, against 3.49 from our DFT code alone. The least direct gap is 3.52 eV, against 3.51.", "G₀W₀ was repeated only on a coarser k-mesh and with the smaller bases, with no estimate of the repeat's own error. The corrections for finer meshes and for the largest basis are our DFT code's in both results, and are unchecked."]}, "run_times": {"this_calculation": ["VASP, G₀W₀@r²SCAN quasiparticle energies with their ground state, 3 runs (10 atoms, 4 k-points): from 2.9 min (544 bands, 105 eV screening cutoff) to 7.3 min (1,008 bands, 165 eV screening cutoff) on 16 vCPUs, summing to 15 min."]}}